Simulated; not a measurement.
{"formula": "Mg8InGa2", "space_group": "P-1", "property": "relaxed structure and formation energy", "method": {"name": "r²SCAN", "program": "dft", "known_error": "On alloys and other crystals with few anions or none in our tests, it missed measured formation enthalpies by 0.05 eV per atom and volumes by 1.5% on average. Its competing phases and elements may have used any of our builds. Put on one zero, their energies agreed within 0.13 meV per atom in nine of ten, but about one magnetic run in fifty ended in another state."}, "notes": ["A learned potential took the relaxation's first steps, and DFT finished it. No distortion of lower symmetry was looked for, except any that an order of spins or orbitals brings, so the crystal may be unstable against one.", "The hull is built from a list of measured and predicted phases of these elements, in the same method. Most of those were relaxed by a learned potential and then loosely by DFT, which in a few left the potential's cell as it was.", "The states at the Fermi level are averaged over about 0.1 eV.", "A label such as Mg1 counts that element's sites, in the structure's order.", "The formation energy is relative to hcp Mg, tetragonal In and α-Ga.", "Our list of phases has no other structure of this formula, so none was compared."], "structure": {"cell": {"a": 5.32, "b": 5.355, "c": 8.292, "alpha": 91.51, "beta": 96.95, "gamma": 99.25}, "sites": [["Mg", "2i", 0.0866, 0.1751, 0.366], ["Mg", "2i", 0.2706, 0.5401, 0.0907], ["Mg", "2i", 0.3632, 0.7205, 0.4512], ["Mg", "2i", 0.4445, 0.9117, 0.814], ["In", "1a", 0, 0, 0], ["Ga", "2i", 0.1924, 0.3749, 0.7201]], "relaxed_in": "r²SCAN", "before_relaxation": {"source": "a calculated one from the Alexandria database", "space_group": "P-1", "cell": {"a": 5.404, "b": 5.421, "c": 8.263, "alpha": 92.11, "beta": 96.61, "gamma": 98.98}, "sites": [["Mg", "2i", 0.0868, 0.1757, 0.367], ["Mg", "2i", 0.271, 0.541, 0.0888], ["Mg", "2i", 0.3629, 0.7202, 0.4516], ["Mg", "2i", 0.4453, 0.912, 0.8144], ["In", "1a", 0, 0, 0], ["Ga", "2i", 0.1853, 0.3723, 0.7195]]}}, "values": {"formation_energy_eV_per_atom": -0.062, "energy_above_hull_meV_per_atom": 68, "cohesive_energy_eV_per_atom": 2.04, "band_gap_eV": 0.0, "states_at_fermi_level_per_eV_per_atom": 0.35, "unenhanced_sommerfeld_coefficient_mJ_per_K2_per_mol_of_atoms": 0.83, "density_g_per_cm3": 3.22, "volume_Å3_per_atom": 21.02, "magnetic_order": "none", "dimensions_of_bonding": 3, "is_polar": false, "nearest_neighbours_Å": {"Mg–Mg": 2.99, "Mg–Ga": 3.01, "Mg–In": 3.05}, "neighbours": {"Mg1": "8 Mg at 2.99 to 3.19 Å, 3 Ga (1 at 3.05, 1 at 3.08 and 1 at 3.10 Å) and 1 In at 3.11 Å [cuboctahedron]", "Mg2": "7 Mg at 3.04 to 3.20 Å, 3 Ga (1 at 3.05, 1 at 3.14 and 1 at 3.16 Å) and 2 In at 3.05 and 3.11 Å [cuboctahedron]", "Mg3": "3 Ga (1 at 3.01, 1 at 3.06 and 1 at 3.08 Å) and 9 Mg at 3.04 to 3.15 Å [cuboctahedron]", "Mg4": "8 Mg at 2.99 to 3.20 Å, 2 Ga at 3.01 and 3.08 Å and 2 In at 3.07 and 3.12 Å [cuboctahedron]", "In": "10 Mg at 3.05 to 3.12 Å and 2 Ga at 3.26 Å [cuboctahedron]", "Ga": "11 Mg at 3.01 to 3.16 Å and 1 In at 3.26 Å [cuboctahedron]"}, "lowest_mixture_of_other_formulas": [{"formula": "Mg5Ga2", "space_group": "Ibam", "share_of_atoms": 0.636, "formation_energy_eV_per_atom": -0.142, "structure_is_from": "the Materials Project"}, {"formula": "Mg3In", "space_group": "Pm-3m", "share_of_atoms": 0.364, "formation_energy_eV_per_atom": -0.111, "structure_is_from": "the Materials Project"}], "energy_above_that_mixture_meV_per_atom": 68}, "notes_on_the_results": {"notes": ["No moments survive from a start with parallel spins."]}, "run_times": {"relaxation_and_ground_state": ["The learned potential PET-MAD, first guess at the structure, which DFT may not use (11 atoms): 10 s on 4 vCPUs (Intel Xeon).", "r²SCAN single point (11 atoms, 48 k-points, spin-polarised): 30 s on 4 vCPUs (Intel Xeon).", "r²SCAN single point, 3 runs (11 atoms): from 6 s (150 k-points, light settings) to 13 s (405 k-points) on 16 vCPUs (Intel Xeon), summing to 29 s.", "r²SCAN relaxation, 2 runs (11 atoms): 12 s (168 k-points, 5 steps) and 34 s (405 k-points, 4 steps) on 16 vCPUs (Intel Xeon).", "r²SCAN single point with band energies (11 atoms, 216 k-points, bands at 484 k-points): 22 s on 16 vCPUs (Intel Xeon).", "Together these used 29 vCPU-minutes."]}}